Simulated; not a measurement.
{"formula": "RuIr3O8", "space_group": "Immm", "property": "orbital make-up of the electronic states", "method": {"name": "r²SCAN, with Löwdin's projections of the states", "program": "our DFT code", "known_error": "In our tests on 61 crystals, our DFT code and VASP agreed within 0.05 eV on a centre and 1 point on a share nine times in ten, but another choice of orbitals often changes a share by 10 to 60% of itself, and typically moves a centre by 0.1 eV, or by 0.3 for an early metal's d and 0.7 for a metal's p."}, "notes": ["Our DFT code projects the states on free atoms' orbitals, made orthogonal by Löwdin's method, and our own script averages over energy, so counts and shares are approximate.", "A shell's centre is the mean energy of the middle 80% of its filled states, over all its element's atoms, and its marks are the means around their 10% and 90% points. Its count includes its share of the bonds, so a formally empty shell has one too.", "What a shell has below the lowest energy that is counted, as in the 2s bands of N, O and F, is left out, so its count can be short.", "Energies are from the Fermi level, and states are counted down to −12 eV. A shell may have gaps between its marks, so its centre is a mean and needn't be a level. Weight in a distant band can pull a mark far out, and the centre too.", "Densities of states are of both spins, and are converged to about 5%, except beside narrow peaks and in dips. Those at the Fermi level are averaged over about 0.1 eV, so beside a steep edge they take in its tail.", "The rest of the states lies in shells that aren't named, such as most elements' outer s, or in no orbital, as between the atoms. Most metals' empty p shells aren't projected on, so their neighbours' counts and shares take in part of that weight.", "These states are calculated without spin–orbit coupling, which would split Ir 5d.", "The remaining notes are on the crystal's structure and ground state.", "Without a U, r²SCAN can turn an insulating oxide or halide with moments into a metal.", "The magnetic orders were compared without spin–orbit coupling, which is strong on Ru, and can change which is lowest.", "r²SCAN can give a metal moments that are too large, or that the real one lacks, and can choose the wrong order."], "structure": {"cell": {"a": 6.301, "b": 6.342, "c": 6.346}, "sites": [["Ru", "2a", 0, 0, 0], ["Ir", "2b", 0, 0.5, 0.5], ["Ir", "4f", 0.2509, 0.5, 0], ["O", "4i", 0, 0, 0.3077], ["O", "4j", 0.5, 0, 0.3081], ["O", "8n", 0.2493, 0.1918, 0]], "relaxed_in": "r²SCAN", "starting_structure": "an ordered model of a disordered alloy, made by putting other elements into a structure from the Materials Project or the Crystallography Open Database and relaxing it with the learned potential PET-OMat"}, "values": {"filled_shells": {"Ru 4d": {"electrons_per_atom": 6.0, "centre_eV": -3.21, "lower_mark_eV": -7.9, "upper_mark_eV": -0.6}, "Ir 5d": {"electrons_per_atom": 6.7, "centre_eV": -3.81, "lower_mark_eV": -8.2, "upper_mark_eV": -0.9}, "O 2p": {"electrons_per_atom": 4.8, "centre_eV": -5.51, "lower_mark_eV": -8.3, "upper_mark_eV": -2.0}}, "states_at_the_fermi_level_per_eV_per_atom": 0.42, "mean_states_per_eV_per_atom_in_ranges_from_the_fermi_level": {"−1.5 to 0 eV": 0.57, "−0.3 to 0 eV": 0.39, "0 to 0.3 eV": 0.47, "0 to 1.5 eV": 0.28}, "shares_at_the_fermi_level_percent": {"Ir 5d": 42, "O 2p": 40, "Ru 4d": 16, "the rest": 2}, "states_at_the_fermi_level_per_eV_per_atom_of_its_element": {"Ru 4d": 0.81, "Ir 5d": 0.71, "O 2p": 0.25}}, "ground_state": {"method": "r²SCAN", "program": "our DFT code", "energy_above_hull_meV_per_atom": 0, "magnetic_order": "ferromagnetic"}, "notes_on_the_results": {"notes": ["Within 1.5 eV of the Fermi level the density of states, per eV and atom and averaged over about 0.1 eV, is highest (0.93) at the lower end of that range. Within 1.5 eV of the Fermi level it is lowest (0.025) at +1.45 eV."]}, "run_times": {"this_property": ["Our DFT code, r²SCAN single point with density of states (12 atoms, 8×8×8 k-mesh, 15×15×15 k-mesh for the density of states, spin-polarised): 73 s on 16 vCPUs (AMD EPYC)."]}}